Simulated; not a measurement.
{"formula": "K2BaHgSb2", "space_group": "Pmc2_1", "property": "effective masses", "method": {"name": "r²SCAN+rVV10 without spin–orbit coupling or phonons, as the bare bands' conductivity masses, averaged over each edge's carriers at 300 K", "program": "The DFT code and BoltzTraP2 26.3.1"}, "notes": ["A carrier's mass is the harmonic mean over directions.", "The distance to the next band is the least at one k-point, among the states within 0.1 eV of the edge.", "A density-of-states mass gives the effective density of states at 300 K, and can lie under the conductivity mass where a band isn't parabolic.", "Spin–orbit coupling on its heavy atoms can change the masses markedly.", "Coordinates of k are in the reciprocal axes of the conventional cell.", "The remaining notes are on the crystal's structure and ground state.", "With spin–orbit coupling a gap in r²SCAN+rVV10 is usually too narrow, so it needn't be nearer the real one than the gap without."], "caution": "Some of these results are doubtful; see the notes after them.", "values": {"electron_mass_mₑ": 0.1, "electron_masses_by_direction_mₑ": {"along a": 0.067, "along c": 0.11, "along b": 0.17}, "electron_density_of_states_mass_mₑ": 0.089, "effective_density_of_conduction_states_at_300_K_per_cm3": 6.6e+17, "conduction_bottom_at": "Γ", "distance_to_the_next_conduction_band_eV": 0.65, "hole_mass_mₑ": 0.56, "hole_masses_by_direction_mₑ": {"along a": 0.25, "along c": 0.79, "along b": 20}, "hole_density_of_states_mass_mₑ": 1.2, "effective_density_of_valence_states_at_300_K_per_cm3": 3.1e+19, "valence_top_at": "zone-boundary point k = (0, 0.5, 0)", "distance_to_the_next_valence_band_eV": 0.02}, "structure": {"cell": {"a": 5.013, "b": 9.794, "c": 8.574}, "sites": [["K", "2a", 0, 0.1619, 0], ["K", "2b", 0.5, 0.0753, 0.3274], ["Ba", "2a", 0, 0.454, 0.3527], ["Hg", "2b", 0.5, 0.3226, 0.6898], ["Sb", "2a", 0, 0.1776, 0.6094], ["Sb", "2b", 0.5, 0.384, 0.0684]], "relaxed_in": "r²SCAN+rVV10", "starting_structure": "a calculated one, made by putting other elements into a structure from the Materials Project or the Crystallography Open Database and relaxing it with the learned potential PET-OMat"}, "ground_state": {"method": "r²SCAN+rVV10", "program": "dft", "energy_above_hull_meV_per_atom": 0, "magnetic_order": "none"}, "notes_on_the_results": {"notes": ["Spin–orbit coupling may invert these bands, which would make these masses false.", "The remaining notes are on the crystal's structure and ground state.", "In r²SCAN+rVV10, a gap as narrow as this crystal's is often half the real one, or less."], "on_the_method": {"known_error": "Spin–orbit coupling takes much of this crystal's gap, so these masses can be far off, which our tests don't cover."}}, "run_times": {"this_property": ["r²SCAN+rVV10 single point with band energies, 6 runs (12 atoms, 48 k-points): from 9 s (bands at 36 k-points) to 76 s (bands at 320 k-points) on 16 vCPUs, summing to 3.8 min.", "BoltzTraP2, band interpolation and Boltzmann transport (12 atoms, 5 bands, 550 irreducible k-points): 13 s on 4 vCPUs (AMD EPYC).", "Together these used 61 vCPU-minutes."]}}